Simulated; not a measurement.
{"material": "amorphous SiO₂/largely crystalline HfO₂ with an oxide layer of 75% Sr and 25% Ta", "family": "dipole layers between amorphous silica and largely crystalline hafnia", "design": {"dopant": "Sr", "codopant": "Ta", "share": 25}, "added_cations_1e14_per_cm2": {"Sr": 5.44, "Ta": 1.81}, "method": "Learned potentials made this structure. NEP89 quenched the two films, and PET-MAD relaxed them, and then, with every mass set to 25 u, melted the middle of the stack at 5000 K, held it at 3200 K for 4.5 ps, cooled it to 1400 K in 9 ps and then to 100 K, and relaxed it. r²SCAN at 500 eV (PAW, Γ point, dipole correction) then relaxed it for up to 12 steps, towards 0.12 eV/Å. Atoms tagged 0 stayed where the potentials put them, and those tagged 2 moved as one body. The undoped stacks' and crystalline oxides' values were calculated beforehand in the DFT code, with the same PAW files. A threshold shift is the vacuum step of a blank, which is the same stack with a layer of HfO₂, less this stack's.", "check_against_measurements": "This method missed its check: for six elements, differences between mean shifts were 0.32 V off, where 0.25 was allowed and predicting no change gives 0.44. That supports a large change's direction, and not its size. The other quantities are unchecked. Measured with Sr alone, in other stacks: the most negative of five caps of unknown dose (Kirsch et al., Applied Physics Letters, 2008), whose shifts were 0.25 to 0.6 V in size (Sivasubramani et al., VLSI Symposium 2007).", "limits": "There is no silicon channel, gate metal or fixed charge, and the layer was put at the interface by hand. The potentials have no explicit long-range electrostatics. PET-MAD's energies favour large dipoles more than r²SCAN's do, so it probably exaggerates differences between layers. The slab's free faces can set its gap. The melt's height is fixed by an assumed volume for each oxide, which the added thickness mostly repeats.", "note": "This is one small glass. Its step scatters from glass to glass by 0.6 to 1.2 V, depending on the layer, so only the mean of many is a prediction. A state's shares are as the DFT code divides it among the atoms, and another division would give other shares.", "zero_of_the_shifts": "The blank only adds HfO₂ to HfO₂, which should shift nothing, yet its vacuum step lies 0.26 ± 0.05 V from that of the stack with no layer, for an unknown cause. So the zero of these shifts is unsure by about that much, and those from the blank were mostly more negative than the measured ones.", "threshold_shift_of_all_cells_V": {"mean": -0.908, "standard_error": 0.078, "cells": 128, "mean_from_the_stack_with_no_layer": -0.643}, "r2SCAN": {"vacuum_step_hafnia_less_silica_eV": -1.092, "slab_gap_eV": 4.164, "highest_filled_state_shares": {"O": 0.94, "Si": 0.0, "Hf": 0.03, "Ta": 0.0, "Sr": 0.02}, "lowest_empty_state_shares": {"O": 0.42, "Si": 0.0, "Hf": 0.16, "Ta": 0.37, "Sr": 0.04}, "threshold_shift_V": 0.065, "largest_force_left_eV_per_angstrom": 0.057, "dopants": {"Sr": {"effective_coordination_number": 4.88, "oxygen_bond_angstrom": 2.535, "share_of_its_oxygens_on_Si": 0.54, "share_of_its_oxygens_on_Hf": 0.54}, "Ta": {"effective_coordination_number": 5.83, "oxygen_bond_angstrom": 1.97, "share_of_its_oxygens_on_Si": 0.0, "share_of_its_oxygens_on_Hf": 0.8}}, "Si_O_Si_bridges": 44, "oxygens_on_one_Si": 9, "O_O_bonds": 0}, "structure_from_the_learned_potentials": {"cell_angstrom": [10.5, 10.5, 29.0], "elements": "O Si O Si O O O O O O Si O Si O O O O Si O Si O O O Si O O Si O O O O Si Si Si O O Si O Si O O O O O O O Si Si Si O Si O Si Si O Si O O O O Si O Si Si O O O O O O Si O O Hf O O O O O O O Hf O O Hf O O Hf Hf Hf Hf O O O O O Hf O O O O O Hf O Hf Hf Hf O Hf O Hf Hf O O O Hf O Hf Hf O O O O Hf O O O O O O Hf O O Hf O O Hf O O Hf Hf O O O Ta O O O O O Sr Sr O O Sr O Sr Sr O O O Sr Ta", "tags": "1000110001011011010110111001100111110001110011100010011110000100000001001121121222111222111222112121122121211221121121122122122221122211211222111111111111111111111", "positions_angstrom": [[0.225, 4.535, 12.473], [8.499, 0.38, 6.346], [6.005, 5.307, 7.938], [9.253, 5.872, 6.881], [6.974, 2.097, 11.984], [6.978, 3.861, 9.847], [2.183, 1.842, 8.127], [8.112, 10.235, 7.789], [0.698, 2.908, 6.206], [6.115, 9.022, 9.177], [9.8, 2.844, 7.054], [9.838, 6.245, 10.778], [0.96, 1.827, 9.223], [5.594, 0.103, 7.32], [0.539, 2.068, 12.694], [8.099, 7.827, 19.958], [1.512, 9.627, 7.796], [6.482, 8.539, 10.658], [10.091, 1.973, 8.39], [9.214, 7.343, 9.753], [4.377, 3.976, 9.727], [7.318, 10.379, 5.334], [6.798, 0.998, 9.645], [4.154, 4.283, 11.329], [6.63, 9.858, 11.635], [7.854, 5.862, 6.049], [1.434, 7.113, 6.032], [0.94, 0.458, 10.125], [2.963, 8.116, 9.738], [1.994, 0.681, 5.766], [9.397, 4.352, 7.42], [6.484, 8.628, 16.342], [10.329, 9.968, 10.93], [10.486, 3.147, 11.599], [0.547, 9.59, 12.297], [3.153, 8.37, 12.334], [5.011, 2.874, 6.131], [5.503, 6.865, 5.831], [4.252, 7.87, 5.839], [5.295, 7.589, 11.191], [9.804, 6.722, 13.548], [8.956, 0.335, 11.108], [9.069, 6.907, 8.145], [4.816, 9.271, 5.123], [10.058, 8.727, 9.885], [3.503, 5.851, 11.403], [7.338, 3.703, 11.461], [2.5, 8.381, 8.187], [2.096, 2.129, 6.522], [8.59, 2.023, 6.324], [3.631, 7.47, 11.114], [5.71, 4.23, 5.55], [5.738, 3.947, 8.815], [9.545, 5.712, 12.326], [7.789, 7.631, 10.502], [7.394, 0.771, 11.154], [8.006, 5.036, 12.37], [1.685, 7.072, 7.651], [0.053, 6.23, 5.913], [9.991, 10.393, 6.04], [1.025, 9.971, 6.265], [5.67, 4.336, 12.002], [6.66, 10.376, 8.502], [6.28, 5.552, 6.337], [3.852, 8.416, 7.306], [5.303, 1.534, 5.249], [3.381, 3.003, 6.097], [5.571, 2.79, 7.676], [1.128, 8.597, 5.437], [8.971, 3.164, 11.116], [5.718, 0.02, 5.697], [2.946, 6.941, 5.346], [1.382, 5.445, 16.581], [8.181, 9.339, 18.591], [6.398, 9.234, 22.057], [7.948, 9.423, 16.448], [1.095, 7.905, 19.848], [6.395, 3.987, 22.058], [3.523, 5.703, 18.14], [8.148, 3.661, 23.869], [8.147, 8.912, 23.87], [4.645, 5.101, 22.352], [3.173, 3.25, 12.092], [1.162, 0.17, 20.13], [9.88, 1.45, 19.716], [9.896, 9.235, 22.054], [1.154, 1.219, 23.817], [8.146, 10.35, 22.344], [0.812, 3.737, 17.63], [2.775, 1.571, 19.679], [8.069, 4.012, 18.644], [9.899, 1.26, 21.863], [4.648, 1.219, 23.816], [2.894, 3.988, 22.059], [2.9, 8.236, 18.179], [0.793, 9.197, 16.206], [4.648, 10.349, 22.345], [2.979, 0.305, 18.094], [1.145, 3.659, 23.877], [6.42, 8.057, 17.966], [3.644, 7.022, 15.24], [6.397, 6.511, 21.867], [2.896, 7.765, 23.449], [0.989, 2.656, 19.482], [2.896, 2.512, 23.444], [1.965, 2.983, 13.881], [9.897, 2.514, 23.445], [4.697, 7.88, 19.925], [1.101, 9.232, 18.205], [1.142, 8.912, 23.871], [1.146, 5.099, 22.352], [9.967, 6.607, 19.7], [6.442, 5.31, 18.329], [2.899, 1.265, 21.857], [8.188, 5.311, 20.232], [2.832, 6.793, 19.74], [4.642, 3.659, 23.873], [6.388, 6.741, 19.761], [4.586, 9.38, 18.494], [9.9, 3.984, 22.058], [8.14, 1.222, 23.814], [1.192, 5.428, 20.119], [1.153, 6.471, 23.821], [1.145, 10.351, 22.344], [9.498, 2.681, 17.827], [2.901, 6.515, 21.864], [2.895, 9.239, 22.062], [9.896, 6.511, 21.867], [8.148, 6.471, 23.822], [8.136, 2.601, 20.053], [6.341, 1.476, 19.792], [6.395, 1.261, 21.858], [4.648, 8.908, 23.87], [6.398, 7.763, 23.449], [6.328, 2.853, 18.184], [8.197, 0.092, 20.23], [9.897, 7.767, 23.446], [4.588, 2.653, 19.913], [4.699, 5.279, 20.22], [6.395, 2.514, 23.442], [8.148, 5.101, 22.349], [4.647, 6.468, 23.826], [9.874, 0.078, 18.222], [4.566, 0.128, 20.189], [4.722, 4.117, 18.541], [9.811, 8.003, 18.143], [0.988, 3.037, 10.296], [2.913, 1.356, 14.22], [4.71, 4.22, 16.545], [6.414, 0.064, 18.429], [9.268, 7.069, 15.945], [10.005, 0.734, 15.876], [6.746, 7.434, 15.313], [2.965, 3.108, 18.089], [5.532, 6.338, 13.563], [3.072, 4.495, 14.532], [4.119, 1.545, 16.237], [1.492, 8.033, 13.996], [5.138, 9.551, 16.379], [1.01, 2.78, 15.855], [9.687, 5.225, 18.088], [2.684, 0.376, 12.001], [3.236, 5.501, 16.125]]}, "structure_after_r2SCAN": {"cell_angstrom": [10.5, 10.5, 29.0], "elements": "O Si O Si O O O O O O Si O Si O O O O Si O Si O O O Si O O Si O O O O Si Si Si O O Si O Si O O O O O O O Si Si Si O Si O Si Si O Si O O O O Si O Si Si O O O O O O Si O O Hf O O O O O O O Hf O O Hf O O Hf Hf Hf Hf O O O O O Hf O O O O O Hf O Hf Hf Hf O Hf O Hf Hf O O O Hf O Hf Hf O O O O Hf O O O O O O Hf O O Hf O O Hf O O Hf Hf O O O Ta O O O O O Sr Sr O O Sr O Sr Sr O O O Sr Ta", "tags": "1000110001011011010110111001100111110001110011100010011110000100000001001121121222111222111222112121122121211221121121122122122221122211211222111111111111111111111", "positions_angstrom": [[0.192, 4.462, 12.398], [8.499, 0.38, 6.346], [6.005, 5.307, 7.938], [9.253, 5.872, 6.881], [6.972, 2.025, 12.03], [6.977, 3.792, 9.823], [2.183, 1.842, 8.127], [8.112, 10.235, 7.789], [0.698, 2.908, 6.206], [6.158, 9.004, 9.167], [9.8, 2.844, 7.054], [9.817, 6.097, 10.632], [0.958, 1.799, 9.21], [5.594, 0.103, 7.32], [0.505, 2.017, 12.679], [8.221, 8.122, 19.349], [1.512, 9.627, 7.796], [6.517, 8.511, 10.647], [10.091, 1.973, 8.39], [9.238, 7.311, 9.734], [4.354, 4.032, 9.639], [7.318, 10.379, 5.334], [6.766, 0.983, 9.665], [4.134, 4.284, 11.234], [6.629, 9.818, 11.64], [7.854, 5.862, 6.049], [1.434, 7.113, 6.032], [0.935, 0.432, 10.108], [2.985, 8.107, 9.705], [1.994, 0.681, 5.766], [9.397, 4.352, 7.42], [6.615, 8.866, 15.751], [10.348, 9.941, 10.924], [10.444, 3.061, 11.557], [0.539, 9.642, 12.323], [3.19, 8.433, 12.219], [5.011, 2.874, 6.131], [5.503, 6.865, 5.831], [4.252, 7.87, 5.839], [5.336, 7.537, 11.131], [9.82, 6.732, 13.302], [8.945, 0.266, 11.082], [9.069, 6.907, 8.145], [4.816, 9.271, 5.123], [10.132, 8.658, 9.922], [3.529, 5.856, 11.334], [7.313, 3.626, 11.43], [2.5, 8.381, 8.187], [2.096, 2.129, 6.522], [8.59, 2.023, 6.324], [3.672, 7.472, 11.062], [5.71, 4.23, 5.55], [5.738, 3.947, 8.815], [9.534, 5.64, 12.188], [7.843, 7.628, 10.524], [7.389, 0.718, 11.154], [7.992, 4.963, 12.306], [1.685, 7.072, 7.651], [0.053, 6.23, 5.913], [9.991, 10.393, 6.04], [1.025, 9.971, 6.265], [5.649, 4.227, 11.924], [6.66, 10.376, 8.502], [6.28, 5.552, 6.337], [3.852, 8.416, 7.306], [5.303, 1.534, 5.249], [3.381, 3.003, 6.097], [5.571, 2.79, 7.676], [1.128, 8.597, 5.437], [8.93, 3.051, 11.093], [5.718, 0.02, 5.697], [2.946, 6.941, 5.346], [1.486, 5.827, 16.126], [8.307, 9.642, 17.966], [6.536, 9.484, 21.444], [8.074, 9.659, 15.832], [1.206, 8.174, 19.319], [6.533, 4.238, 21.445], [3.72, 6.025, 17.595], [8.286, 3.912, 23.256], [8.286, 9.163, 23.257], [4.784, 5.352, 21.739], [3.147, 3.199, 11.867], [1.31, 0.423, 19.47], [9.993, 1.742, 19.1], [10.034, 9.486, 21.441], [1.292, 1.469, 23.204], [8.284, 10.601, 21.731], [0.902, 4.125, 17.235], [2.936, 1.858, 19.069], [8.164, 4.287, 18.101], [10.038, 1.511, 21.25], [4.786, 1.469, 23.203], [3.032, 4.239, 21.446], [2.999, 8.565, 17.647], [0.99, 9.471, 15.694], [4.786, 10.6, 21.732], [3.269, 0.667, 17.484], [1.283, 3.91, 23.264], [6.552, 8.344, 17.384], [3.846, 7.249, 14.849], [6.535, 6.762, 21.254], [3.034, 8.015, 22.835], [1.142, 2.912, 18.964], [3.034, 2.763, 22.831], [1.992, 3.168, 13.676], [10.035, 2.765, 22.832], [4.828, 8.145, 19.334], [1.186, 9.531, 17.681], [1.28, 9.163, 23.258], [1.285, 5.35, 21.738], [10.072, 6.915, 19.116], [6.577, 5.608, 17.705], [3.037, 1.516, 21.244], [8.302, 5.6, 19.646], [2.951, 7.102, 19.153], [4.78, 3.91, 23.259], [6.518, 7.02, 19.157], [4.715, 9.647, 17.897], [10.038, 4.235, 21.445], [8.278, 1.473, 23.201], [1.314, 5.668, 19.411], [1.291, 6.722, 23.208], [1.284, 10.602, 21.73], [9.631, 3.026, 17.396], [3.039, 6.766, 21.251], [3.033, 9.49, 21.449], [10.034, 6.761, 21.254], [8.287, 6.721, 23.209], [8.227, 2.879, 19.512], [6.478, 1.732, 19.194], [6.533, 1.512, 21.245], [4.786, 9.159, 23.257], [6.536, 8.013, 22.836], [6.452, 3.126, 17.583], [8.316, 0.37, 19.607], [10.035, 8.018, 22.833], [4.742, 2.919, 19.338], [4.878, 5.526, 19.634], [6.533, 2.764, 22.829], [8.287, 5.351, 21.736], [4.785, 6.719, 23.213], [9.972, 0.396, 17.572], [4.741, 0.377, 19.598], [4.864, 4.388, 17.978], [9.949, 8.316, 17.584], [0.955, 3.006, 10.274], [2.985, 1.58, 14.085], [4.858, 4.489, 15.934], [6.538, 0.382, 17.764], [9.234, 7.181, 15.552], [10.214, 0.837, 15.048], [6.893, 7.61, 14.814], [3.099, 3.494, 17.569], [5.682, 6.228, 13.383], [3.031, 4.821, 14.008], [4.672, 1.747, 15.693], [1.547, 7.956, 13.833], [5.274, 9.776, 15.753], [1.022, 3.14, 15.492], [9.738, 5.561, 17.507], [2.724, 0.383, 12.012], [3.339, 5.733, 15.652]]}, "run_times": ["melt and quench of 2 cells with the learned potential PET-MAD, 64 runs (163 atoms): 2,571 to 5,003 s each on 4 vCPUs (AMD EPYC, Intel Xeon).", "r²SCAN relaxation, 128 runs (163 atoms): 130 to 856 s each on 16 vCPUs (AMD EPYC, Intel Xeon).", "HSE06 single point, 4 runs (163 atoms): 419 to 709 s each on 16 vCPUs (AMD EPYC, Intel Xeon)."]}